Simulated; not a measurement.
{"property": "capture of carriers at a defect's level", "host": "diamond", "formula": "C", "space_group": "Fd-3m", "defect": "Al on a site of C next to Al on a site of C", "symbol": "Al_C–Al_C", "level": "(0/-1)", "series": ["Capture at the levels of Al_C–Al_C in diamond", "Capture at the (0/-1) level of Al_C in diamond, alone and with a neighbouring defect"], "method": "Every value is calculated by DFT, and not measured, in our plane-wave PAW DFT code. Each is under its method's name: the screened hybrid HSE06; DD-r²SCAN, which is r²SCAN with a share of 1/ε∞ = 0.173 of unscreened exact exchange; the middle-range hybrid HISS; or plain r²SCAN, whose gap is too narrow. The cell has 216 sites, on r²SCAN's lattice, with a shifted 2×2×2 k-mesh and smooth cutoffs centred on 390 eV (HSE06, DD-r²SCAN, HISS and r²SCAN). Each charge's start came from a search of many sites, shapes and spins in r²SCAN and HSE06, on an earlier build. HSE06 relaxed those starts. To find two states that a downhill path joins, one charge's structure is then given the other charge and relaxed. Each method relaxed both states at those spins, and followed each along the line through the minima, with closed shells kept unpolarised. Lower electronic states were searched for at both minima's structures, and not at the other points. The points take a looser SCF tolerance than the default, which moved a test's energy by under 0.2 meV. Where the carrier leaves its orbital on the defect, the difference of the two curves is extended as a straight line. Levels have Kumagai and Oba's correction (Phys. Rev. B 89, 195205), and count from that method's own band edges. Cross-sections follow Alkauskas, Yan and Van de Walle (Phys. Rev. B 90, 075202), on each method's anharmonic curves. All take HSE06's electron–phonon coupling with the bands within 26 meV of the edge, uncorrected for the cell's charge, and a point charge's Sommerfeld factor at HSE06's harmonic mean mass. That analysis is by our own code. There is no spin–orbit coupling, dispersion term, vibrational entropy or narrowing of the gap by vibrations.", "lab_check": {"result": "This kind missed most of the marks that were set before it was compared with measurements. Only its levels passed. The figures are HSE06's, mostly for Si, Ge and GaN, and no gate oxide or silicon nitride was checked.", "levels": "Passed in HSE06 and DD-r²SCAN, and missed in the other two. 55 of 57 were found, and missed by 0.13 eV on average (10% of the gap), and by up to 0.67. DD-r²SCAN's missed by 0.13, HISS's by 0.18 and r²SCAN's by 0.28. Differences within a host missed by 0.14 eV, which is 90% of their mean size, though those over 0.2 eV had the right sign in 93% of pairs. The only three in oxides (Ga₂O₃ and ZnO) were all about 0.4 eV too shallow (34 to 71% of their depth). HSE06's gaps of GaN and AlN are 8% too narrow, and the other hybrids' 5 to 16% too wide. Oxides' gaps may be further off.", "relaxation_energies": "Missed. 20 were too large by 0.17 eV on average (53% of the measured mean), as an offset and not a factor, and the other hybrids' were larger still. In GaN about 0.07 eV of that comes from how the measured ones are defined. Changes within a host were good to 28%, and those over 0.1 eV had the right sign in 96% of pairs. Ten phonon energies were 37% too low, largely as they leave out the ions beyond the cell.", "light": "Missed. All 16 energies were too low, by 0.45 eV on average (17%; DD-r²SCAN's missed by 12% and HISS's by 11%) and by up to 1.3 in ZnO, though changes over 0.2 eV within a host all had the right sign. Ten widths in GaN were within 11% on average, but their order was unreliable.", "cross_sections": "Missed badly. 30 of 44 got a value. The 16 that release under three times their relaxation energy were off by a median factor of 10, and by up to 10⁵. The other 14 were off by a median factor of about 6,000, and by up to 10¹⁰ or more, nearly all too low, as were all 7 at attractive centres.", "barriers": "Missed. The cross-sections' own had a value for only 11, which missed by 0.02 eV on average, or as much as their size. Of the 16 classical barriers on the curves, 8 were under 0.1 eV, and the rest were 0.12 to 2.3 eV. So a high barrier or a small cross-section here doesn't show that the real capture is slow."}, "known_error": "A random sample, of 69 levels of 25 defects, was repeated in HSE06 in a cell about twice as large, at one k-point. In gaps over 2 eV the levels moved by 0.3% of the gap on average, the relaxation energies by 1.5% of their mean and the barriers by 5% of theirs. In narrower gaps those were 1.3%, 7% and 27%, the last mostly in a few cases. Cross-sections typically moved under twofold, but at worst by over 10⁵ (in Ge). By the later, fuller set of those repeats, about one in nine distances between the minima, and one in seven Huang–Rhys factors, moved by 10% or more. Searching 26 crossings in all coordinates changed their barriers by about 20% of their mean, and lowered 5 by over 0.1 eV. In a small cell, VASP's HSE06 repeated 172 sums of the two relaxation energies to 0.3% of their mean in the wider gaps, and to 0.5% in the narrower. In one more it ended in another electronic state, and was 55% higher. A barrier that rests on an extended curve is rough. Searching 61 defects again, with three times the random moves, found a lower state at 7 of their 183 stable charges (4%).", "definitions": "Q is the mass-weighted distance along the straight line from the higher charge's minimum (x = 0) to the lower's (x = 1). A charge's relaxation energy is its energy at the other's structure above its own minimum. Its phonon energy is from the cell's curvature along Q about that minimum, and its Huang–Rhys factor counts the phonons in its relaxation. A barrier on the curves is the least classical energy at which the two states meet, with the carrier at its band's edge. Tunnelling or a crossing off the line can make a real activation energy far lower, and a repulsive centre's field adds to it. Marcus's is (released − λ)²/4λ, for the mean relaxation energy λ, where the two are within twofold. A capture is inverted if it releases more than the final charge's relaxation energy. Light's energies are vertical ones, between the level and that band's edge. They're given where they lie in the gap and both charges keep the carrier on the defect, and don't show that it glows. A width is at half height, for a Gaussian. It takes one vibration along the line for all those in the cell, and so is narrower than they would give wherever soft and stiff ones both take part. A cross-section is for direct capture by many phonons alone, into one final structure, and is the coefficient over √(3kT/m), with the density-of-states mass. It leaves out capture through excited or hydrogen-like states, other vibrations, Auger capture and light, so a real one can be far larger. The carrier is taken to be in its band, though many oxides trap holes by themselves. A host's atom between the sites, with an empty site beside it, has sometimes just swung aside by about 1 Å, with its bonds whole. A small v is a vacancy.", "notes_with_values_in_HSE06_unless_they_name_another_method": ["Some of these results are doubtful; see the notes after them."], "band_gap_eV": {"HSE06": 5.29, "DD-r²SCAN": 5.59, "HISS": 6.02, "r²SCAN": 4.36}, "level_above_valence_band_eV": {"HSE06": 4.01, "DD-r²SCAN": 4.02, "HISS": 4.39, "r²SCAN": 3.36}, "distance_between_the_minima_u½Å": {"HSE06": 2.2, "DD-r²SCAN": 2.17, "HISS": 2.24, "r²SCAN": 2.14}, "longest_move_of_an_atom_Å": {"HSE06": 0.41, "DD-r²SCAN": 0.4, "HISS": 0.42, "r²SCAN": 0.39}, "states": [{"charge": 0, "net_spin_μB": 0, "structure_in_HSE06": "One Al lies between the sites, with 9 C at 1.77 to 2.16 Å and 1 Al at 2.21 Å. One Al lies 0.35 Å from a 4-fold site of C, with 6 C at 1.84 to 2.35 Å and 1 Al at 2.21 Å. A 4-fold site of C is empty, 1.02 Å from the Al and 1.20 Å from the Al. Those two atoms are 2.21 Å apart.", "relaxation_energy_eV": {"HSE06": 1.56, "DD-r²SCAN": 1.55, "HISS": 1.74, "r²SCAN": 1.38}, "phonon_energy_meV": {"HSE06": 75, "DD-r²SCAN": 74, "HISS": 78, "r²SCAN": 72}, "Huang_Rhys_factor": {"HSE06": 21.0, "DD-r²SCAN": 21.0, "HISS": 22.0, "r²SCAN": 19.0}}, {"charge": -1, "net_spin_μB": 1, "structure_in_HSE06": "One Al lies between the sites, with 9 C at 1.74 to 2.30 Å and 1 Al at 2.22 Å. One Al lies 0.34 Å from a 4-fold site of C, with 6 C at 1.85 to 2.37 Å and 1 Al at 2.22 Å. A 4-fold site of C is empty, 1.03 Å from the Al and 1.21 Å from the Al. Those two atoms are 2.22 Å apart. Of the host's other atoms, these have drawn apart: C–C from 1.54 to 2.28 Å.", "relaxation_is_a_rough_one_from_an_extended_curve_in": "HSE06, DD-r²SCAN, HISS and r²SCAN", "relaxation_energy_eV": {"HSE06": 2.18, "DD-r²SCAN": 2.31, "HISS": 2.62, "r²SCAN": 2.1}, "phonon_energy_meV": {"HSE06": 68, "DD-r²SCAN": 69, "HISS": 69, "r²SCAN": 68}, "Huang_Rhys_factor": {"HSE06": 32.0, "DD-r²SCAN": 33.0, "HISS": 38.0, "r²SCAN": 31.0}}], "electron_capture": {"reaction": "Al_C–Al_C(0) + e⁻ → Al_C–Al_C(-1)", "centre": "neutral", "energy_released_eV": {"HSE06": 1.28, "DD-r²SCAN": 1.56, "HISS": 1.63, "r²SCAN": 1.0}, "barrier_rests_on_an_extended_curve_in": "DD-r²SCAN, HISS and r²SCAN", "barrier_on_the_curves_eV": {"DD-r²SCAN": 0.08}, "Marcus's_barrier_eV": {"HSE06": 0.05, "DD-r²SCAN": 0.02, "HISS": 0.03, "r²SCAN": 0.08}, "absorbed_light_that_frees_the_carrier_eV": {"HSE06": 2.84, "DD-r²SCAN": 3.11, "HISS": 3.38, "r²SCAN": 2.38}, "direct_multiphonon_cross_section_at_300_K_cm²": {"HSE06": 4.6e-17, "DD-r²SCAN": 2.6e-16, "HISS": 8.2e-17, "r²SCAN": 1.1e-17}, "its_range_among_the_hybrids_in_decades": 0.8, "in_HSE06": {"coupling_eV_per_u½Å": 0.03, "coupling_taken_at": "Al_C–Al_C(-1)", "Sommerfeld_factor_at_300_K": 1.0, "coefficient_at_300_K_cm³_per_s": 7.8e-10, "cross_section_cm²": {"150 K": 3e-17, "450 K": 8.3e-17}, "its_activation_energy_near_300_K_eV": 0.03}}, "hole_capture": {"reaction": "Al_C–Al_C(-1) + h⁺ → Al_C–Al_C(0)", "centre": "attractive", "energy_released_eV": {"HSE06": 4.01, "DD-r²SCAN": 4.02, "HISS": 4.39, "r²SCAN": 3.36}, "barrier_on_the_curves_eV": {"HSE06": "not found, as the level stops moving", "DD-r²SCAN": "not found, as the level stops moving", "HISS": "not found, as the level stops moving", "r²SCAN": "not found, as the level stops moving"}, "Marcus's_barrier_eV": {"HSE06": 0.61, "DD-r²SCAN": 0.57, "HISS": 0.56, "r²SCAN": 0.38}, "emitted_light_eV": {"HSE06": 2.45, "DD-r²SCAN": 2.48, "HISS": 2.64, "r²SCAN": 1.98}, "its_width_at_0_K_eV": {"HSE06": 0.49, "DD-r²SCAN": 0.5, "HISS": 0.53, "r²SCAN": 0.45}, "no_cross_section": "The curves give none."}, "agreement_between_methods": {"the_level_lies": {"in the gap's upper half": "HSE06, DD-r²SCAN, HISS and r²SCAN"}, "the_electron's_capture_is": {"not inverted": "HSE06, DD-r²SCAN, HISS and r²SCAN"}, "the_hole's_capture_is": {"inverted": "HSE06, DD-r²SCAN, HISS and r²SCAN"}, "range_of_λ_among_the_hybrids_as_percent_of_its_mean": 16}, "atoms_in_HSE06": {"orbital_that_takes_the_carrier": "By Löwdin's projections at x = 0.5 and one k-point, which can make like atoms differ, it has 38% on C2 (mostly p) and 28% on C8 (mostly p), and 4% on the half of the atoms that is furthest from the defect.", "bonds_and_near_distances_that_change_most_Å_from_0_to_-1": ["C8–C2 1.631 → 2.275", "C2–Al2 2.351 → 2.027", "C12–Al1 2.161 → 2.303", "C11–C8 1.610 → 1.525", "C10–C8 1.610 → 1.525", "C7–Al1 1.887 → 1.972"], "columns": "atom | place at x = 0, in Å from the defect's middle | move to x = 1, in Å | moments at x = 0 and 1, in μB", "nearest_atoms": ["Al1 | 0.62 -0.62 0.62 | -0.16 -0.07 0.07 | 0.00 0.05", "Al2 | -0.66 0.66 -0.66 | -0.04 -0.01 0.01 | 0.00 0.03", "C1 | 0.98 -0.98 -1.08 | 0.00 -0.01 0.06 | 0.00 0.00", "C2 | -1.08 -0.98 0.98 | -0.20 0.25 -0.25 | 0.00 0.37", "C3 | 0.98 1.08 0.98 | 0.00 -0.06 0.01 | 0.00 0.00", "C4 | -1.82 -0.17 -1.82 | -0.03 0.01 -0.03 | 0.00 0.01", "C5 | -1.82 1.82 0.17 | -0.03 0.03 -0.01 | 0.00 0.01", "C6 | 0.17 1.82 -1.82 | -0.01 -0.01 0.01 | 0.00 0.00", "C7 | 1.87 0.04 1.87 | 0.01 -0.03 -0.01 | 0.00 0.00", "C8 | -0.04 -1.87 1.87 | 0.22 -0.10 0.10 | 0.00 0.20", "C9 | 1.87 -1.87 -0.04 | 0.01 0.01 0.03 | 0.00 0.00", "C10 | 0.91 -2.74 0.91 | 0.06 -0.03 0.04 | 0.00 0.01", "C11 | 0.91 -0.91 2.74 | 0.06 -0.04 0.03 | 0.00 0.01", "C12 | 2.74 -0.91 0.91 | 0.00 -0.01 0.01 | 0.00 0.00"]}, "curves_in_HSE06": {"columns": "x | Q in u½Å | the cell's energy in eV above its own minimum, of Al_C–Al_C(0) | of Al_C–Al_C(-1). Brackets mark a point that the curve leaves out, as one charge's electrons are changing their state there or before it, and a dash one that wasn't obtained.", "points": ["-0.63 | -1.38 | 2.675 | –", "-0.50 | -1.11 | 1.461 | –", "-0.36 | -0.80 | 0.638 | –", "-0.25 | -0.56 | 0.270 | (1.996)", "0.00 | 0.00 | 0.000 | (1.760)", "0.25 | 0.55 | 0.152 | 1.378", "0.50 | 1.10 | 0.499 | 0.666", "0.75 | 1.65 | 0.971 | 0.168", "1.00 | 2.20 | 1.560 | 0.000", "1.23 | 2.70 | 2.208 | 0.138", "1.47 | 3.25 | 3.058 | 0.599", "1.73 | 3.80 | 4.104 | 1.405", "1.98 | 4.37 | 5.427 | 2.612"]}, "host_crystal": {"primitive_cell_Å": ["0.0000 1.7799 -1.7799", "-1.7799 -1.7799 0.0000", "0.0000 1.7799 1.7799"], "supercell_matrix": [[-3, 0, 3], [-3, 0, -3], [-3, -6, -3]], "nearest_image_Å": 10.7, "means_over_directions_in_r²SCAN": {"optical_permittivity": 5.78, "static_permittivity": 5.78}, "masses_of_one_band_and_valley_in_HSE06": {"electron": {"density_of_states": 0.48, "harmonic_mean": 0.37}, "hole": {"density_of_states": 0.61, "harmonic_mean": 0.33}}}, "notes_on_the_results": {"notes_with_values_in_HSE06_unless_they_name_another_method": ["In Al_C–Al_C(0), Al has left its site.", "In Al_C–Al_C(-1), Al has left its site.", "In the search for starts this pair at -1 lay above its separated parts at every Fermi level, so there it isn't bound, and would last only while they can't move.", "In HSE06, DD-r²SCAN, HISS and r²SCAN the level stops moving along the line before it reaches the valence band. An excited state, which an extended curve may follow, or other motions could still take it there, so this doesn't show that holes are captured slowly."]}, "run_times": ["HSE06 relaxation and search for lower electronic states in our DFT code, 3 runs (216 atoms): 19 to 29 s each on one H100.", "HSE06 in our DFT code: both charges' relaxations, the points of both curves, and the searches for lower electronic states (216 atoms): 200 s on one H100.", "HSE06 relaxation of the perfect supercell, and band edges in the primitive cell, in our DFT code (216 atoms): 9 s on one H200.", "HSE06 electron–phonon couplings with the band edges in our DFT code (216 atoms): 74 s on one H100.", "DD-r²SCAN in our DFT code: both charges' relaxations, the points of both curves, and the searches for lower electronic states (216 atoms): 211 s on one H100.", "DD-r²SCAN relaxation of the perfect supercell, and band edges in the primitive cell, in our DFT code (216 atoms): 15 s on one H200.", "HISS in our DFT code: both charges' relaxations, the points of both curves, and the searches for lower electronic states (216 atoms): 253 s on one H100.", "HISS relaxation of the perfect supercell, and band edges in the primitive cell, in our DFT code (216 atoms): 27 s on one H200.", "r²SCAN in our DFT code: both charges' relaxations, the points of both curves, and the searches for lower electronic states (216 atoms): 957 s on 32 vCPUs (AMD EPYC 9755).", "r²SCAN relaxation of the perfect supercell, and band edges in the primitive cell, in our DFT code (216 atoms): 27 s on 32 vCPUs (Intel Xeon)."]}